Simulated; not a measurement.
{"formula": "C12H6MnN2O4", "space_group": "C2/c", "property": "band gap", "method": {"name": "HSE06, without phonons or spin–orbit coupling", "program": "dft", "known_error": "In our tests on eight chalcogenides of divalent manganese, HSE06 missed the measured gap by 0.3 eV on average, and was about 1 eV too narrow in the one oxide."}, "notes": ["Excitations within a partly filled d shell can absorb light far below this gap.", "Coordinates of k are in the reciprocal axes of the conventional cell.", "The remaining notes are on the crystal's structure and ground state.", "r²SCAN+rVV10 can choose the wrong magnetic order, or give one to a crystal that really has none."], "values": {"band_gap_eV": 2.71, "gap_type": "indirect", "valence_top_at": "zone-boundary point k = (0, 0, 0.5)", "conduction_bottom_at": "zone-boundary point k = (0, 1, 0)", "least_direct_gap_eV": 2.79, "least_direct_gap_at": "zone-boundary point k = (0, 1, 0)"}, "structure": {"cell": {"a": 12.084, "b": 14.621, "c": 8.944, "beta": 132.87}, "sites": [["Mn", "4e", 0, 0.034, 0.25], ["C", "8f", 0.0604, 0.244, 0.249], ["C", "8f", 0.133, 0.3247, 0.2762], ["C", "8f", 0.1787, 0.0886, 0.7007], ["C", "8f", 0.2022, 0.1626, 0.209], ["C", "8f", 0.2274, 0.2587, 0.7782], ["C", "8f", 0.2405, 0.324, 0.2621], ["O", "8f", 0.1413, 0.0748, 0.7994], ["O", "8f", 0.1569, 0.0347, 0.5727], ["N", "8f", 0.0988, 0.163, 0.2233], ["H", "8f", 0.1104, 0.3882, 0.3131], ["H", "8f", 0.1462, 0.2621, 0.794], ["H", "8f", 0.2261, 0.0964, 0.1823]], "relaxed_in": "r²SCAN+rVV10", "starting_structure": "a measured one from the Crystallography Open Database"}, "ground_state": {"method": "r²SCAN+rVV10", "program": "dft", "energy_above_hull_meV_per_atom": 219, "band_gap_eV": 1.26, "magnetic_order": "antiferromagnetic"}, "run_times": {"this_property": ["HSE06 single point with band energies (50 atoms, 16 k-points, bands at 2 k-points, spin-polarised): 1.9 min on 32 vCPUs (AMD EPYC)."]}}